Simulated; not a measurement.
{"formula": "CaMg9Au2", "space_group": "I4_1/amd", "property": "relaxed structure and formation energy", "method": {"name": "r²SCAN", "program": "dft", "known_error": "On alloys and other crystals with few anions or none in our tests, it missed measured formation enthalpies by 0.05 eV per atom and volumes by 1.5% on average. Its competing phases and elements may have used any of our builds. Put on one zero, their energies agreed within 0.13 meV per atom in nine of ten, but about one magnetic run in fifty ended in another state."}, "notes": ["A learned potential took the relaxation's first steps, and DFT finished it. No distortion of lower symmetry was looked for, except any that an order of spins or orbitals brings, so the crystal may be unstable against one.", "The values with spin–orbit coupling rest on a further run, with no atom moved. All the others leave it out.", "The hull is built from a list of measured and predicted phases of these elements, in the same method. Most of those were relaxed by a learned potential and then loosely by DFT, which in a few left the potential's cell as it was.", "In our tests the cohesive energies of 22 transition metals missed by 0.4 eV per atom on average, and a compound carries its elements' errors in proportion.", "The states at the Fermi level are averaged over about 0.1 eV.", "A label such as Mg1 counts that element's sites, in the structure's order.", "The formation energy is relative to fcc Ca, hcp Mg and fcc Au.", "Our list of phases has no other structure of this formula, so none was compared."], "structure": {"origin_choice": 2, "cell": {"a": 11.881, "c": 7.577}, "sites": [["Ca", "4a", 0, 0.75, 0.125], ["Mg", "4b", 0, 0.25, 0.375], ["Mg", "32i", 0.1228, 0.0514, 0.1888], ["Au", "8d", 0, 0, 0.5]], "relaxed_in": "r²SCAN", "before_relaxation": {"source": "a calculated one from the Alexandria database", "space_group": "I4_1/amd", "origin_choice": 2, "cell": {"a": 11.928, "c": 7.63}, "sites": [["Ca", "4a", 0, 0.75, 0.125], ["Mg", "4b", 0, 0.25, 0.375], ["Mg", "32i", 0.1225, 0.0506, 0.1864], ["Au", "8d", 0, 0, 0.5]]}}, "values": {"formation_energy_eV_per_atom": -0.282, "energy_above_hull_meV_per_atom": 40, "cohesive_energy_eV_per_atom": 2.31, "band_gap_eV": 0.0, "states_at_fermi_level_per_eV_per_atom": 0.45, "unenhanced_sommerfeld_coefficient_mJ_per_K2_per_mol_of_atoms": 1.05, "density_g_per_cm3": 4.05, "volume_Å3_per_atom": 22.28, "magnetic_order": "none", "formation_energy_with_spin_orbit_eV_per_atom": -0.292, "band_gap_with_spin_orbit_eV": 0.0, "states_at_fermi_level_with_spin_orbit_per_eV_per_atom": 0.44, "dimensions_of_bonding": 3, "is_polar": false, "nearest_neighbours_Å": {"Mg–Au": 2.84, "Mg–Mg": 2.92, "Ca–Mg": 3.65}, "neighbours": {"Ca": "18 Mg (8 at 3.65, 2 at 3.79 and 8 at 3.90 Å)", "Mg1": "8 Mg at 3.11 Å, 4 Au at 3.12 Å and 2 Ca at 3.79 Å", "Mg2": "2 Au at 2.84 Å, 8 Mg at 2.92 to 3.16 Å and 2 Ca at 3.65 and 3.90 Å", "Au": "10 Mg (8 at 2.84 and 2 at 3.12 Å)"}, "lowest_mixture_of_other_formulas": [{"formula": "Mg3Au", "space_group": "P6_3cm", "share_of_atoms": 0.667, "formation_energy_eV_per_atom": -0.434, "structure_is_from": "the Materials Project"}, {"formula": "CaMg2", "space_group": "P6_3/mmc", "share_of_atoms": 0.25, "formation_energy_eV_per_atom": -0.131, "structure_is_from": "the Materials Project"}, {"formula": "Mg", "share_of_atoms": 0.083}], "energy_above_that_mixture_meV_per_atom": 40}, "notes_on_the_results": {"notes": ["The relaxed crystal is itself among the listed phases, one from Alexandria.", "No moments survive from a start with parallel spins."]}, "run_times": {"relaxation_and_ground_state": ["The learned potential PET-MAD, first guess at the structure, which DFT may not use (24 atoms): 21 s on 4 vCPUs (AMD EPYC).", "r²SCAN single point, 2 runs (24 atoms): 44 s (3×3×3 k-mesh, spin-polarised) and 49 s (81 k-points, light settings) on 4 vCPUs (Intel Xeon).", "r²SCAN single point (24 atoms, 81 k-points, spin-polarised, light settings): 22 s on 16 vCPUs (Intel Xeon).", "r²SCAN relaxation, 2 runs (24 atoms, 4 steps): 23 s (96 k-points) and 39 s (180 k-points) on 16 vCPUs (Intel Xeon).", "r²SCAN single point with band energies (24 atoms, 96 k-points, bands at 51 k-points): 38 s on 16 vCPUs (Intel Xeon).", "r²SCAN single point with density of states (24 atoms, 45 k-points, 360-point k-mesh for the density of states): 35 s on 16 vCPUs (Intel Xeon).", "r²SCAN+SOC single point with density of states (24 atoms, 45 k-points, 360-point k-mesh for the density of states): 94 s on 16 vCPUs (Intel Xeon).", "Together these used 75 vCPU-minutes."]}}